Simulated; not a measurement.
{"formula": "AgPtF6", "space_group": "P-1", "property": "surface energy and band edges", "of": {"face": "(1 0 -1)", "termination": "half a plane of F, with F at 0.39 Å beneath it as cut"}, "method": {"name": "r²SCAN on a slab, with HSE06 for the band edges that are marked so", "program": "dft", "known_error": "Magnets with a gap are untested, and on ten faces of other crystals ionisation energies were on average 0.8 eV too low in r²SCAN and 0.4 eV off in HSE06, and up to 1.7 and 1.1 too low."}, "notes": ["The slab was started in the crystal's magnetic order, and no other was tried at the face.", "The band edges given are the crystal's own.", "The surface stress is rough: in our test on one face of a metal, it went from 0.8 to 1.9 N/m with the mesh and the thickness.", "The moments are sizes, for each element's outermost atoms, however deep those lie. Each is within a sphere whose radius is about 0.4 of its atom's shortest bond, so a change in that bond at the face changes the value by that alone.", "The cut leaves half of one plane on each side, and a face that ends in a whole plane can have very different values.", "The cut breaks 7.0 Ag–F (2.15 to 2.41 Å) bonds per nm², for the two new faces together.", "The slab's atoms weren't shaken in DFT, so any distortion that orders the orbitals at the face may have been missed. In our tests with a U on six faces whose ions have a choice of orbitals, shaking lowered two surface energies, by 12 and 23%.", "The slab is bare and stoichiometric. A learned potential (PET-OMat) chose its cut and starting positions, from which r²SCAN relaxed it, with its middle held. A reconstruction may have been missed.", "The remaining notes are on the crystal's structure and ground state.", "The ground state's two gaps alone don't show whether spin–orbit coupling has inverted the bands.", "r²SCAN can choose the wrong magnetic order, or give one to a crystal that really has none."], "caution": "Some of these results are doubtful; see the notes after them.", "values": {"surface_energy_J_per_m2": 0.25, "ionisation_energy_eV": 8.38, "electron_affinity_eV": 8.05, "ionisation_energy_hse06_eV": 9.32, "electron_affinity_hse06_eV": 7.59, "work_function_eV": 8.32, "gap_at_face_eV": 0.0, "tensile_surface_stress_averaged_over_directions_N_per_m": 0.7, "outer_atoms_move_out_from_slab_middle_A": {"F": -0.08}, "moment_within_spheres_of_topmost_atoms_μB": {"Ag": 0.4}, "their_moment_within_spheres_in_the_crystal_μB": {"Ag": 0.49}}, "structure": {"cell": {"a": 5.009, "b": 5.062, "c": 10.194, "alpha": 77.09, "beta": 77.55, "gamma": 60.73}, "sites": [["Ag", "1a", 0, 0, 0], ["Ag", "1h", 0.5, 0.5, 0.5], ["Pt", "2i", 0.2013, 0.2867, 0.2497], ["F", "2i", 0.0796, 0.6653, 0.8677], ["F", "2i", 0.1356, 0.4332, 0.634], ["F", "2i", 0.1516, 0.9529, 0.3623], ["F", "2i", 0.2659, 0.6228, 0.1367], ["F", "2i", 0.4669, 0.9833, 0.8657], ["F", "2i", 0.49, 0.2275, 0.3667]], "relaxed_in": "r²SCAN", "starting_structure": "a calculated one from the Materials Cloud three-dimensional crystals database, as copied in the data set Massive Atomic Diversity", "slab": {"atoms": 80, "thickness_A": 19.0, "surface_cell": {"a": 5.06, "b": 11.35, "gamma": 91.7}}}, "ground_state": {"method": "r²SCAN", "program": "dft", "energy_above_hull_meV_per_atom": 0, "magnetic_order": "ferromagnetic"}, "notes_on_the_results": {"notes": ["The slab has next to no gap. That may be because its faces have states of their own, but also because its d or f electrons have filled other orbitals than in the crystal, so all its values are doubtful.", "HSE06 was run on a mesh that is coarse for a slab with no gap, so its band edges are less sure.", "The values leave out spin–orbit coupling, which takes the crystal's gap from 0.33 to 0.27 eV, and can move both band edges. If it inverts the bands, the real face may have states that cross the gap.", "The remaining notes are on the crystal's structure and ground state.", "Without a U, the gap in r²SCAN of a compound with moments on an open d shell can be several times too narrow."]}, "run_times": {"this_property": ["The learned potential PET-OMat, first guess at the structure, which DFT may not use (16 atoms): 12 s on 4 vCPUs (AMD EPYC).", "The learned potential PET-OMat, screening and relaxations of candidate slabs, 4 runs: from 2.9 min (at most 96 atoms, 1 face) to 16 min (at most 96 atoms, 15 faces) on 16 vCPUs (AMD EPYC), summing to 28 min.", "r²SCAN relaxation in a fixed cell, 9 runs (spin-polarised, cell with vacuum): from 72 s (48 atoms, 10 k-points, 6 steps) to 8.4 min (80 atoms, 32 k-points, 6 steps) on 16 vCPUs (AMD EPYC), summing to 34 min.", "r²SCAN single point, 12 runs (spin-polarised): from 35 s (48 atoms, 8 k-points, cell with vacuum) to 6.1 min (80 atoms, 55 k-points, cell with vacuum) on 16 vCPUs, summing to 32 min.", "r²SCAN single point with band energies, 4 runs (spin-polarised): from 15 s (16 atoms, 96 k-points, bands at 1 k-point) to 9.7 min (80 atoms, 55 k-points, bands at 22 k-points, cell with vacuum) on 16 vCPUs, summing to 23 min.", "r²SCAN single point with band energies (16 atoms, 32 k-points, bands at 1 k-point, spin-polarised): 14 s on 4 vCPUs (AMD EPYC).", "HSE06 single point with band energies (16 atoms, 32 k-points, bands at 7 k-points, spin-polarised): 45 s on 16 vCPUs (AMD EPYC).", "HSE06 single point, 3 runs (48 atoms, 8 k-points, spin-polarised, cell with vacuum): 5.2 to 7.2 min each on 16 vCPUs (AMD EPYC), summing to 18 min.", "Together these used 36 vCPU-hours.", "These runs were for 3 cuts of its faces together."]}}